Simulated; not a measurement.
{"formula": "WTe2", "space_group": "R3m", "property": "Seebeck coefficient against doping and temperature", "of": {"carriers": "holes"}, "method": {"name": "Boltzmann equation at a constant relaxation time, on HSE06's bands with spin–orbit coupling, as our own script fitted them to its levels and r²SCAN's", "program": "The DFT code and BoltzTraP2 26.3.1", "known_error": "In our tests on 16 doped crystals with gaps under 1 eV in r²SCAN, it missed 66 measured coefficients by 20 μV/K in the median, and nine in ten by under 70."}, "notes": ["BoltzTraP2 interpolated the bands from 439 k-points that symmetry leaves distinct, and misses further points near the edges by about 1 meV.", "Each mass is that of one parabolic band with as many holes and the same conductivity or Seebeck coefficient. Those are of the holes alone, and count the undoped crystal's own among them.", "While one sign of carrier conducts, the coefficient depends on how the relaxation time changes with energy, and not on its length. The second set of values has scattering in proportion to the density of states, which in doped crystals missed measurements by more, nearly always falling short, and sometimes had the wrong sign.", "The highest power factor is sought among the dopings of 10¹⁷ to 10²¹ per cm³ that give the coefficient the carriers' own sign, and leave the Fermi level within 0.5 eV of the gap.", "Doping only moves the Fermi level in the static crystal's bands, which is crude at 10²¹ per cm³. Phonon drag and polarons are left out, and whether the crystal can be so doped or so heated isn't calculated.", "The remaining notes are on the crystal's structure and ground state.", "Without spin–orbit coupling, a narrow gap in r²SCAN+rVV10 of a compound of Sb, Te, Hg or Tl can be too wide as well as too narrow.", "With spin–orbit coupling a gap in r²SCAN+rVV10 is usually too narrow, so it needn't be nearer the real one than the gap without."], "caution": "Some of these results are doubtful; see the notes after them.", "values": {"net_doping_per_cm3": [1e+18, 1e+19, 1e+20, 1e+21], "seebeck_coefficient_microvolt_per_K": {"300 K": [489, 290, 101, 28], "600 K": [558, 360, 169, 56], "900 K": [429, 411, 222, 87]}, "seebeck_coefficient_with_scattering_by_density_of_states_microvolt_per_K": {"300 K": [474, 276, 83, 0], "600 K": [526, 328, 129, 0], "900 K": [465, 363, 166, 12]}, "seebeck_coefficient_by_axis_microvolt_per_K": {"a": {"300 K": [488, 290, 101, 24], "600 K": [556, 358, 166, 50], "900 K": [453, 407, 216, 79]}, "c": {"300 K": [526, 333, 199, 71], "600 K": [774, 581, 385, 130], "900 K": [-136, 587, 406, 168]}}, "conductivity_over_relaxation_time_1e18_per_ohm_m_s": {"300 K": [0.064, 0.63, 5.8, 29], "600 K": [0.054, 0.54, 5.0, 28], "900 K": [0.057, 0.45, 4.2, 27]}, "conductivity_over_relaxation_time_by_axis_1e18_per_ohm_m_s": {"a": {"300 K": [0.095, 0.95, 8.6, 41], "600 K": [0.081, 0.8, 7.3, 39], "900 K": [0.083, 0.66, 6.1, 37]}, "c": {"300 K": [0.00047, 0.0047, 0.051, 6.7], "600 K": [0.0012, 0.012, 0.17, 6.9], "900 K": [0.0072, 0.029, 0.33, 7.0]}}, "undoped_seebeck_coefficient_microvolt_per_K": {"600 K": -86, "900 K": -102}, "undoped_seebeck_coefficient_with_scattering_by_density_of_states_microvolt_per_K": {"600 K": 113, "900 K": 136}, "undoped_seebeck_coefficient_by_axis_microvolt_per_K": {"a": {"600 K": 34, "900 K": -30}, "c": {"600 K": -951, "900 K": -638}}, "undoped_conductivity_over_relaxation_time_1e18_per_ohm_m_s": {"600 K": 0.00094, "900 K": 0.037}, "undoped_conductivity_over_relaxation_time_by_axis_1e18_per_ohm_m_s": {"a": {"600 K": 0.0012, "900 K": 0.049}, "c": {"600 K": 0.00034, "900 K": 0.013}}, "undoped_carriers_of_each_sign_per_cm3": {"600 K": 8200000000000000.0, "900 K": 3.8e+17}, "fermi_level_below_the_valence_band_top_eV": {"300 K": [-0.1, -0.03, 0.06, 0.31], "600 K": [-0.23, -0.11, 0.03, 0.29], "900 K": [-0.39, -0.22, -0.02, 0.27]}, "conductivity_mass_in_electron_masses": {"300 K": [0.44, 0.45, 0.49, 0.96], "600 K": [0.52, 0.52, 0.57, 0.99], "900 K": [0.63, 0.63, 0.67, 1.1]}, "seebeck_mass_in_electron_masses": {"300 K": [0.96, 0.94, 0.79, 0.93], "600 K": [0.82, 0.82, 0.78, 0.95], "900 K": [0.83, 0.83, 0.83, 1.0]}, "highest_power_factor_over_relaxation_time_1e10_W_per_m_K2_s": {"300 K": 7.3, "600 K": 14, "900 K": 23}, "doping_at_that_power_factor_per_cm3": {"300 K": 4e+19, "600 K": 1e+20, "900 K": 3e+20}, "seebeck_coefficient_at_that_power_factor_microvolt_per_K": {"300 K": 173, "600 K": 169, "900 K": 155}, "gap_of_these_bands_eV": 0.96}, "structure": {"cell": {"a": 3.543, "c": 21.452}, "sites": [["W", "3a", 0, 0, 0], ["Te", "3a", 0, 0, 0.2496], ["Te", "3a", 0, 0, 0.4172]], "relaxed_in": "r²SCAN+rVV10", "starting_structure": "a calculated one from the Open Quantum Materials Database"}, "ground_state": {"method": "r²SCAN+rVV10", "program": "dft", "energy_above_hull_meV_per_atom": 35, "magnetic_order": "none"}, "notes_on_the_results": {"notes": ["The bands are r²SCAN's, corrected by a fit to HSE06's own levels at 62 k-points. Near the edges the fit misses a point that is left out of it by about 5 meV, on average.", "The bands have a gap of 0.96 eV, against a gap of 0.79 eV in r²SCAN with spin–orbit coupling.", "Within 0.3 eV of their top, the valence bands have maxima at a point near k = (0.33, 0.33, 0.5) (2 valleys, in one spin–orbit branch) and at the zone-boundary point k = (0, 0, 1.5) (one valley, 0.17 eV lower). Here k is in the reciprocal axes of the conventional cell. Valleys with a barrier of under 15 meV between them count as one. Where the coupling parts the spins, a valley that is named for a point may lie beside it.", "The undoped crystal's own electrons and holes change the coefficient by 10 μV/K or more up to 10¹⁸ per cm³ at 900 K, and the second set's often at heavier doping and lower temperature too. Those values hang on the gap, and on giving electrons and holes the same relaxation time.", "The undoped values hang on the gap, and the coefficient above all on the assumption that electrons and holes have the same relaxation time. At 600 and 900 K the two sets disagree even in its sign, so the bands alone don't settle it. At 600 K they hold only for a perfect crystal, since a real one's defects can outnumber so few carriers. At 300 K the gap is too wide for the sums to give them.", "The values without an axis are for grains of all orientations side by side. It can conduct under 5% as well along c as it does at best, so the coefficient there is of little use, and a few carriers of the other sign can set it.", "The remaining notes are on the crystal's structure and ground state.", "The crystal lies 35 meV per atom above another structure of this formula, one from the Materials Project in space group Pmn2_1."]}, "run_times": {"this_property": ["r²SCAN single point, 2 runs (3 atoms): 5 s (196 k-points) and 7 s (578 k-points) on 4 vCPUs (AMD EPYC).", "r²SCAN single point with band energies, 2 runs (3 atoms, 196 k-points): 6 s (bands at 36 k-points) and 7 s (bands at 95 k-points) on 4 vCPUs (AMD EPYC).", "r²SCAN+SOC single point with band energies, 3 runs (3 atoms, 196 k-points): from 17 s (bands at 39 k-points) to 29 s (bands at 66 k-points) on 4 vCPUs (Intel Xeon), summing to 64 s.", "r²SCAN+SOC single point with band energies, 2 runs (3 atoms, 196 k-points): 7 s (bands at 222 k-points) and 19 s (bands at 165 k-points) on 16 vCPUs.", "Gaussian-process model of a hybrid's correction to the bands, 3 runs: 1 to 2 s each on 4 vCPUs (AMD EPYC), summing to 5 s.", "HSE06+SOC single point with band energies, 2 runs (3 atoms, 100 k-points, light settings): 61 s (bands at 20 k-points) and 1.7 min (bands at 28 k-points) on 16 vCPUs (Intel Xeon).", "BoltzTraP2, band interpolation and Boltzmann transport (3 atoms, 8 bands, 439 irreducible k-points): 8 s on 4 vCPUs (AMD EPYC).", "BoltzTraP2, band interpolation and search for valleys (3 atoms, 8 bands, 439 irreducible k-points): 6 s on 4 vCPUs (AMD EPYC).", "Together these used 57 vCPU-minutes."]}}